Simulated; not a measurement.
{"formula": "BiMnSbO6", "space_group": "P-31c", "property": "infrared spectrum", "method": {"name": "r²SCAN+U (U = 1.7 eV on Mn), from the harmonic vibrations at Γ and the Born charges, with those charges from Berry phases, and with the electronic permittivity in PBEsol+U (U = 3.9 eV on Mn)", "program": "dft", "known_error": "In our tests of r²SCAN on 200 measured infrared and Raman lines of 41 crystals, half of the frequencies were within 1.6% and nine in ten within 7%, soft ones worst, but no intensity was compared with a measurement; none of those tests was on a magnet."}, "notes": ["By symmetry, the optical modes are 3A1g + 8Eg, seen in Raman spectra alone; 5A2u + 9Eu, seen in infrared spectra alone; and 4A1u + 5A2g, seen in neither.", "Only a few kinds of bond are examined in naming a mode's motion, so it may also stretch others.", "The magnetic order has less symmetry than the atoms, and the modes are averaged over its domains, so any splitting that it causes is left out.", "The lines are at their harmonic, transverse frequencies. Stability away from Γ wasn't calculated. Intensities are areas, averaged over directions and for a mole of the formula as it's written. A relative one has the largest as 100, and is null where symmetry forbids the line. Brackets give the direction of the field that is absorbed. Only the main shares of the kinetic energy are given.", "The values leave out spin–orbit coupling.", "The remaining notes are on the crystal's structure and ground state.", "In our tests on oxides, the gap in r²SCAN with a U missed measured ones by 0.5 eV on average, and was about as often too wide as too narrow.", "With spin–orbit coupling a gap in r²SCAN+U is usually too narrow, so it needn't be nearer the real one than the gap without.", "r²SCAN+U can choose the wrong magnetic order, or give one to a crystal that really has none."], "caution": "Some of these results are doubtful; see the notes after them.", "structure": {"cell": {"a": 5.138, "c": 9.971}, "sites": [["Bi", "2b", 0, 0, 0], ["Mn", "2c", "1/3", "2/3", 0.25], ["Sb", "2d", "2/3", "1/3", 0.25], ["O", "12i", 0.0112, 0.3765, 0.1426]], "relaxed_in": "r²SCAN+U (U = 1.7 eV on Mn)", "starting_structure": "a guess, made by putting other elements into another crystal's structure, and relaxing or resizing it with learned potentials"}, "values": {"infrared_active_lines": 14, "strongest_line_cm-1": 450, "its_intensity_km_per_mol": 3547, "total_intensity_km_per_mol": 9892, "highest_polar_longitudinal_frequency_cm-1": 669, "lines": [{"frequency_cm-1": 75, "symmetry": "Eu (⊥ c)", "relative_intensity": 0, "raman_active": false, "kinetic_energy": "Bi 99%"}, {"frequency_cm-1": 101, "symmetry": "Eg", "relative_intensity": null, "raman_active": true, "kinetic_energy": "Sb 49%, O 32%, Mn 19%"}, {"frequency_cm-1": 106, "symmetry": "A2u (∥ c)", "relative_intensity": 15, "raman_active": false, "kinetic_energy": "Bi 55%, O 27%"}, {"frequency_cm-1": 108, "symmetry": "Eu (⊥ c)", "relative_intensity": 13, "raman_active": false, "kinetic_energy": "Bi 57%, Sb 19%, O 17%"}, {"frequency_cm-1": 133, "symmetry": "A2g", "relative_intensity": null, "raman_active": false, "kinetic_energy": "Sb 58%, O 32%"}, {"frequency_cm-1": 147, "symmetry": "A1u", "relative_intensity": null, "raman_active": false, "kinetic_energy": "Bi 99%"}, {"frequency_cm-1": 175, "symmetry": "A2u (∥ c)", "relative_intensity": 1, "raman_active": false, "kinetic_energy": "O 41%, Sb 38%, Mn 20%"}, {"frequency_cm-1": 189, "symmetry": "A2g", "relative_intensity": null, "raman_active": false, "kinetic_energy": "Mn 47%, Sb 30%, O 23%"}, {"frequency_cm-1": 207, "symmetry": "Eu (⊥ c)", "relative_intensity": 2, "raman_active": false, "kinetic_energy": "O 96%"}, {"frequency_cm-1": 234, "symmetry": "A2u (∥ c)", "relative_intensity": 11, "raman_active": false, "kinetic_energy": "O 66%, Mn 24%"}, {"frequency_cm-1": 239, "symmetry": "Eg", "relative_intensity": null, "raman_active": true, "kinetic_energy": "O 94%"}, {"frequency_cm-1": 303, "symmetry": "A1u", "relative_intensity": null, "raman_active": false, "kinetic_energy": "O 100%"}, {"frequency_cm-1": 307, "symmetry": "Eu (⊥ c)", "relative_intensity": 21, "raman_active": false, "kinetic_energy": "O 75%, Sb 24%"}, {"frequency_cm-1": 316, "symmetry": "A2g", "relative_intensity": null, "raman_active": false, "kinetic_energy": "O 78%, Mn 21%"}, {"frequency_cm-1": 321, "symmetry": "Eg", "relative_intensity": null, "raman_active": true, "kinetic_energy": "O 72%, Sb 26%"}, {"frequency_cm-1": 345, "symmetry": "A1g", "relative_intensity": null, "raman_active": true, "kinetic_energy": "O 100%"}, {"frequency_cm-1": 363, "symmetry": "Eu (⊥ c)", "relative_intensity": 9, "raman_active": false, "kinetic_energy": "O 42%, Mn 35%, Sb 22%"}, {"frequency_cm-1": 383, "symmetry": "Eg", "relative_intensity": null, "raman_active": true, "kinetic_energy": "Mn 52%, O 34%"}, {"frequency_cm-1": 450, "symmetry": "Eu (⊥ c)", "relative_intensity": 100, "raman_active": false, "kinetic_energy": "O 64%, Mn 36%", "motion": "stretches Mn–O"}, {"frequency_cm-1": 479, "symmetry": "Eu (⊥ c)", "relative_intensity": 22, "raman_active": false, "kinetic_energy": "O 96%", "motion": "stretches Mn–O"}, {"frequency_cm-1": 486, "symmetry": "Eg", "relative_intensity": null, "raman_active": true, "kinetic_energy": "O 87%", "motion": "stretches Mn–O"}, {"frequency_cm-1": 514, "symmetry": "Eu (⊥ c)", "relative_intensity": 15, "raman_active": false, "kinetic_energy": "O 96%", "motion": "stretches Sb–O"}, {"frequency_cm-1": 515, "symmetry": "A2u (∥ c)", "relative_intensity": 53, "raman_active": false, "kinetic_energy": "O 54%, Mn 38%", "motion": "stretches Mn–O"}, {"frequency_cm-1": 520, "symmetry": "Eg", "relative_intensity": null, "raman_active": true, "kinetic_energy": "O 96%", "motion": "stretches Mn–O"}, {"frequency_cm-1": 555, "symmetry": "A2g", "relative_intensity": null, "raman_active": false, "kinetic_energy": "O 93%", "motion": "stretches Sb–O and Mn–O"}, {"frequency_cm-1": 556, "symmetry": "Eg", "relative_intensity": null, "raman_active": true, "kinetic_energy": "O 91%", "motion": "stretches Sb–O"}, {"frequency_cm-1": 570, "symmetry": "A2u (∥ c)", "relative_intensity": 5, "raman_active": false, "kinetic_energy": "O 92%", "motion": "stretches Sb–O"}, {"frequency_cm-1": 616, "symmetry": "A1g", "relative_intensity": null, "raman_active": true, "kinetic_energy": "O 100%", "motion": "stretches Mn–O"}, {"frequency_cm-1": 617, "symmetry": "A1u", "relative_intensity": null, "raman_active": false, "kinetic_energy": "O 100%", "motion": "stretches Mn–O"}, {"frequency_cm-1": 620, "symmetry": "Eu (⊥ c)", "relative_intensity": 11, "raman_active": false, "kinetic_energy": "O 94%", "motion": "stretches Sb–O"}, {"frequency_cm-1": 658, "symmetry": "Eg", "relative_intensity": null, "raman_active": true, "kinetic_energy": "O 95%", "motion": "stretches Sb–O"}, {"frequency_cm-1": 664, "symmetry": "A1u", "relative_intensity": null, "raman_active": false, "kinetic_energy": "O 99%", "motion": "stretches Sb–O"}, {"frequency_cm-1": 671, "symmetry": "A1g", "relative_intensity": null, "raman_active": true, "kinetic_energy": "O 100%", "motion": "stretches Sb–O"}, {"frequency_cm-1": 690, "symmetry": "A2g", "relative_intensity": null, "raman_active": false, "kinetic_energy": "O 74%, Mn 18%", "motion": "stretches Mn–O and Sb–O"}]}, "ground_state": {"method": "r²SCAN+U", "program": "dft", "energy_above_hull_meV_per_atom": 0, "magnetic_order": "antiferromagnetic"}, "notes_on_the_results": {"notes": ["Those differ slightly, which adds to the error of any difference between the runs, and can by itself fail a check.", "HSE06 gave no electronic permittivity. The response to a field didn't converge with the k-points of our usual mesh, and no finer one was run. So PBEsol stood in for HSE06, with a U of 3.9 eV on Mn. In our tests PBEsol+U's value was 8 to 34% above HSE06's in seven magnets, and 81% in one with a narrow gap, so it doesn't compare well with another crystal's in HSE06.", "The Born charges, as means over directions and each element's atoms, are 5.46 for Bi, 4.23 for Mn, 4.74 for Sb and −2.40 for O. A line's dipole needn't follow from the mean Born charges, since their principal values run from 3.29 to 5.46 for Sb and from −3.92 to −0.97 for O.", "The remaining notes are on the crystal's structure and ground state.", "The ground state's band edges weren't searched for again with spin–orbit coupling, so its gap with that may be too wide."]}, "run_times": {"this_property": ["r²SCAN+U finite-difference Γ-point phonons with their ground state (36 atoms, 45 k-points, spin-polarised): 11 min on 16 vCPUs (AMD EPYC).", "r²SCAN+U single point with Berry-phase polarisation, 28 runs (36 atoms, 72 k-points, spin-polarised): 37 s to 3.1 min each on 16 vCPUs, summing to 48 min.", "HSE06 single point (36 atoms, 12 k-points, spin-polarised): 37 s on 16 vCPUs (AMD EPYC).", "HSE06 DFPT permittivity and Born charges with their ground state (36 atoms, 12 k-points, spin-polarised): 55 min on 32 vCPUs (AMD EPYC).", "PBEsol+U single point (36 atoms, 24 k-points, spin-polarised): 29 s on 4 vCPUs (AMD EPYC).", "PBEsol+U single point (36 atoms, 90 k-points, spin-polarised): 40 s on 16 vCPUs (Intel Xeon).", "PBEsol+U single point with band energies, 2 runs (36 atoms, 90 k-points, spin-polarised): 24 s (bands at 20 k-points) and 53 s (bands at 75 k-points) on 16 vCPUs (AMD EPYC).", "PBEsol+U DFPT permittivity and Born charges with their ground state (36 atoms, 12 k-points, spin-polarised): 5.7 min on 16 vCPUs (Intel Xeon).", "PBEsol+U DFPT permittivity and Born charges with their ground state (36 atoms, 54 k-points, further k-points of its own for the field's response, spin-polarised): 3.2 min on 16 vCPUs (AMD EPYC).", "Together these used 48 vCPU-hours."]}}